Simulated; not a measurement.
{"formula": "Ti2AuGa", "space_group": "P4/mmm", "property": "a calculation that gave no result", "of": {"calculation": "magnetocrystalline anisotropy", "settings": {"functional": "r2SCAN", "self-consistent": false}}, "method": {"name": "magnetocrystalline anisotropy, for the crystal as relaxed in r²SCAN", "program": "dft"}, "notes": ["The remaining notes are on the crystal's structure and ground state.", "r²SCAN can give a metal moments that are too large, or that the real one lacks, and can choose the wrong order."], "caution": "The crystal's structure or ground state is in some doubt; see the notes after the results.", "structure": {"cell": {"a": 4.02, "c": 4.028}, "sites": [["Ti", "2e", 0, 0.5, 0.5], ["Au", "1a", 0, 0, 0], ["Ga", "1c", 0.5, 0.5, 0]], "relaxed_in": "r²SCAN", "starting_structure": "a calculated one from the Alexandria database"}, "ground_state": {"method": "r²SCAN", "program": "dft", "energy_above_hull_meV_per_atom": 0, "magnetic_order": "ferromagnetic", "kind_of_order_is_decided_in_this_method": false}, "notes_on_the_results": {"notes": ["The anisotropy is not settled, since the spins' response to spin–orbit coupling could not be solved.", "The remaining notes are on the crystal's structure and ground state.", "The magnetic order is undecided, since the lowest states are too close to rank with confidence."]}, "run_times": {"this_calculation": ["r²SCAN single point with force-theorem magnetic anisotropy, stopped by an error (4 atoms, 9×9×9 k-mesh, spin-polarised): 18 s on 16 vCPUs (Intel Xeon)."]}}